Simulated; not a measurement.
{"formula": "Ca5ZnO6", "space_group": "C2/m", "property": "elastic stiffness", "method": {"name": "r²SCAN, from the stresses under strains of about 1% with the atoms relaxed, at 0 K", "program": "dft", "known_error": "In our tests of r²SCAN on semiconductors and insulators without moments, the bulk modulus was typically 6% from the measured one (167 crystals), and the shear modulus 4%, mostly too high (57)."}, "notes": ["The constants are the independent ones, in Voigt's notation, with x along a and y in the plane of a and b.", "The first three moduli are a polycrystal's, as Hill's means of Reuss's and Voigt's bounds, and they give the sound speeds and the Debye temperature. The hydrostatic bulk modulus is a single crystal's, in the limit of zero pressure. The minimum conductivity is Cahill's estimate of what vibrations alone would carry in the same solid fully disordered, at high temperature, and isn't the crystal's.", "An elastically stable crystal can still have unstable vibrations.", "The remaining notes are on the crystal's structure and ground state.", "The gap in r²SCAN is typically 20 to 30% too narrow, by our tests."], "values": {"bulk_modulus_GPa": 124, "shear_modulus_GPa": 69.8, "young_modulus_GPa": 176, "poisson_ratio": 0.26, "elastically_stable": true, "elastic_constants_GPa": {"C11": 225, "C12": 78.1, "C13": 71.8, "C22": 220, "C23": 71.6, "C33": 229, "C44": 63.6, "C55": 69.4, "C66": 69.0, "C15": 5.6, "C25": -9.0, "C35": -0.8, "C46": -11.2}, "density_g_per_cm3": 3.83, "hydrostatic_bulk_modulus_GPa": 124, "bulk_modulus_bounds_GPa": [124, 124], "shear_modulus_bounds_GPa": [69.0, 70.5], "universal_anisotropy_index": 0.11, "bulk_over_shear_modulus": 1.78, "young_moduli_along_x_y_z_GPa": [186, 181, 195], "linear_compressibilities_along_x_y_z_per_TPa": [2.63, 2.75, 2.68], "longitudinal_sound_speed_km_per_s": 7.53, "transverse_sound_speed_km_per_s": 4.27, "mean_sound_speed_km_per_s": 4.75, "debye_temperature_K": 600, "minimum_lattice_thermal_conductivity_W_per_m_K": 1.6}, "structure": {"cell": {"a": 5.769, "b": 10.009, "c": 5.758, "beta": 109.37}, "sites": [["Ca", "2a", 0, 0, 0], ["Ca", "4g", 0, 0.3361, 0], ["Ca", "4h", 0, 0.1672, 0.5], ["Zn", "2d", 0, 0.5, 0.5], ["O", "4i", 0.2589, 0, 0.7417], ["O", "8j", 0.2444, 0.3381, 0.7465]], "relaxed_in": "r²SCAN", "starting_structure": "a calculated one from the Alexandria database"}, "ground_state": {"method": "r²SCAN", "program": "dft", "energy_above_hull_meV_per_atom": 58, "magnetic_order": "none"}, "run_times": {"this_property": ["r²SCAN relaxation in a fixed cell for the elastic constants, 9 runs (12 atoms, 5×5×5 k-mesh): from 5 s (3 steps) to 16 s (4 steps) on 16 vCPUs (AMD EPYC), summing to 1.7 min."]}}